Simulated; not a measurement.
{"material": "amorphous Ge₇₈Pb₂₂ oxide", "family": "optical oxide films and glasses", "design": {"base": "Ge", "second": "Pb", "second_percent": 22, "third": null, "third_percent": 0, "fourth": null, "fourth_percent": 0}, "nominal_atomic_percent": {"Ge": 28.06, "O": 64.03, "Pb": 7.91}, "method": "One cell of this glass, which learned potentials quenched from the melt and DFT then relaxed. One cell's values scatter about the glass's. Springs kept the hot anions from pairing. So fast a quench leaves more disorder than a real glass has, and the composition may really crystallise or unmix. VASP then calculated the cells in r²SCAN+rVV10 at one k-point, without spin. A cell counts as relaxed if no force is over 0.15 eV/Å. A learned potential proposes how the ions follow a strain or a field, and directions in which it slides are pinned. That can leave one cell's modulus a fifth too high. The moduli are Voigt's averages, an upper bound. Neighbours are counted within 1.32 times the cation's usual distance to its three nearest anions, and their means are over the cations. The mean bond length averages each kind of bond's median. The formation energy is from the elements' crystals and molecules, whose runs had their own cutoff and k-meshes, with no correction. The electrons' responses are plain r²SCAN's. The spectrum is of independent electrons on a finer mesh, with the empty bands raised by HSE06's shift. Tauc's line is fitted where α is 30,000 to 200,000 per cm, and no gap is given where it ends well below the cells' lowest transitions. The index is at 633 nm, from ε∞ in a finite field, with that spectrum's dispersion.", "check_against_measurements": {"summary": "Against measurements on dense films and bulk glasses of oxides and oxynitrides, this method's mean error, and its root-mean-square error in a change, were: density 1% low and 5% (45 cases); Young's modulus 18% low and 21% (29 cases); index 1% high and 3% (34 cases); dielectric constant κ 3% low and 37% (76 cases); Tauc gap 13% low and 23% (31 cases, and 1 with no value). Over amorphous materials of all sorts, they were 1% high and 2% for 50 bond lengths, and 1% high and 13% for 53 coordination numbers. No formation energy or thermal conductivity was compared.", "properties": {"density": {"bar": "met", "least_change_taken_as_resolved": "12%"}, "Young's modulus": {"bar": "missed, with an error in a change of 21% (23% among films), against a bar of 11% and 64% for predicting no change", "least_change_taken_as_resolved": "26%"}, "refractive index": {"bar": "missed, with an error in a change of 4.1% among films, against a bar of 3.5% and 19% for predicting no change", "least_change_taken_as_resolved": "7%"}, "dielectric constant κ": {"bar": "missed, with an error in a change of 37% (45% among films), against a bar of 15% and 90% for predicting no change", "least_change_taken_as_resolved": "57%"}, "Tauc gap": {"bar": "missed, with an error in a change of 23%, against a bar of 9% and 39% for predicting no change", "least_change_taken_as_resolved": "26%"}, "mean bond length": {"bar": "missed, with an error in a change of 2.7% among films, against a bar of 2% and 22% for predicting no change", "least_change_taken_as_resolved": "4%"}, "mean coordination number": {"bar": "missed, with an error in a change of 13% (15% among films), against a bar of 10% and 69% for predicting no change", "least_change_taken_as_resolved": "17%"}}}, "atoms_in_the_cell": {"Ge": 28, "O": 64, "Pb": 8}, "density_g_per_cm3": 4.924, "youngs_modulus_gpa": 30.725, "mean_coordination": 4.361, "mean_bond_length_angstrom": 1.967, "formation_energy_ev_per_atom": -1.659, "static_dielectric_constant": 8.244, "refractive_index": 1.815, "tauc_gap_ev": 3.988, "bulk_modulus_gpa": 23.498, "shear_modulus_gpa": 11.983, "electronic_dielectric_constant": 3.185, "hse06_gap_between_levels_at_gamma_ev": 3.98, "failures": [], "structure_from_the_learned_potential": {"cubic_cell_side_angstrom": 11.795, "positions_angstrom": {"Ge": [[1.041, 4.989, 4.481], [6.801, 1.904, 11.706], [7.138, 5.072, 11.472], [7.268, 9.579, 2.204], [9.31, 8.013, 2.047], [5.632, 2.047, 4.961], [11.57, 8.385, 11.537], [2.53, 9.861, 7.839], [9.525, 4.977, 1.699], [1.695, 7.827, 5.689], [1.315, 2.742, 8.702], [10.611, 10.414, 9.152], [4.599, 6.566, 5.493], [4.056, 3.853, 7.192], [10.654, 2.087, 2.05], [4.472, 9.104, 0.993], [7.941, 1.002, 2.689], [1.151, 0.723, 3.545], [4.095, 4.406, 3.437], [1.677, 10.645, 1.184], [5.319, 9.415, 9.605], [7.967, 5.559, 8.686], [4.239, 6.691, 11.012], [1.337, 11.781, 10.177], [6.857, 2.909, 7.787], [11.459, 2.17, 5.922], [6.667, 7.444, 7.652], [7.603, 0.052, 9.323]], "O": [[7.266, 1.254, 8.046], [8.956, 10.904, 8.809], [5.609, 9.045, 2.36], [1.103, 9.474, 0.074], [6.037, 11.137, 9.412], [2.724, 4.454, 4.546], [4.114, 5.56, 6.842], [7.348, 1.793, 4.121], [7.819, 4.987, 1.261], [9.818, 3.547, 2.718], [4.974, 2.844, 3.499], [4.365, 7.858, 9.716], [0.475, 2.145, 2.776], [0.514, 5.468, 2.936], [5.189, 5.618, 4.147], [0.924, 6.262, 5.731], [6.242, 5.944, 8.532], [11.395, 11.779, 10.001], [0.539, 3.807, 9.827], [5.268, 3.337, 8.411], [5.805, 6.135, 11.56], [10.912, 1.946, 0.385], [5.294, 9.751, 11.394], [3.651, 4.423, 1.785], [2.635, 11.069, 6.587], [9.689, 0.804, 2.809], [5.358, 0.375, 5.425], [9.482, 6.41, 2.72], [3.282, 10.193, 1.733], [0.883, 9.115, 4.915], [0.687, 11.107, 2.551], [2.865, 0.732, 3.591], [0.072, 3.739, 5.267], [10.563, 9.035, 10.258], [11.394, 10.067, 7.661], [0.203, 2.016, 7.575], [0.496, 6.877, 11.136], [7.961, 0.929, 10.787], [4.277, 9.906, 8.197], [2.49, 3.803, 7.967], [5.864, 7.636, 6.114], [7.112, 11.314, 2.267], [1.924, 10.317, 9.422], [6.855, 3.458, 10.844], [8.391, 6.837, 7.535], [8.581, 9.051, 3.326], [10.587, 4.836, 0.364], [2.02, 8.242, 7.404], [3.061, 5.523, 10.576], [3.318, 7.637, 4.971], [4.124, 2.575, 6.024], [3.7, 7.578, 0.675], [9.757, 2.039, 5.837], [0.325, 0.681, 5.115], [7.711, 2.141, 1.384], [8.425, 5.658, 10.363], [5.209, 1.357, 0.122], [8.26, 3.926, 8.106], [1.888, 0.197, 0.044], [8.025, 8.581, 0.926], [6.653, 3.134, 6.047], [2.139, 1.364, 9.423], [6.753, 8.781, 8.728], [10.835, 8.408, 1.342]], "Pb": [[3.528, 2.061, 1.333], [4.445, 0.492, 7.684], [8.718, 3.729, 4.95], [10.204, 3.189, 10.547], [10.874, 10.253, 5.53], [1.227, 5.054, 0.806], [1.436, 6.082, 9.142], [3.834, 10.671, 4.529]]}}, "structure_relaxed_by_dft": {"cubic_cell_side_angstrom": 11.672, "positions_angstrom": {"Ge": [[0.981, 4.901, 4.385], [6.783, 1.866, 11.554], [7.103, 5.044, 11.357], [7.172, 9.484, 2.194], [9.22, 7.929, 2.071], [5.575, 2.047, 4.91], [11.442, 8.277, 11.409], [2.45, 9.775, 7.73], [9.465, 4.92, 1.735], [1.623, 7.765, 5.561], [1.282, 2.718, 8.646], [10.532, 10.302, 9.042], [4.535, 6.536, 5.389], [3.994, 3.851, 7.105], [10.62, 2.042, 2.07], [4.375, 8.935, 1.018], [7.895, 1.003, 2.677], [1.177, 0.685, 3.599], [4.064, 4.387, 3.324], [1.622, 10.517, 1.236], [5.212, 9.317, 9.507], [7.947, 5.55, 8.577], [4.161, 6.563, 10.873], [1.347, 11.656, 10.134], [6.787, 2.93, 7.724], [11.288, 2.118, 5.923], [6.605, 7.404, 7.543], [7.541, 0.034, 9.176]], "O": [[7.171, 1.257, 7.929], [8.897, 10.796, 8.59], [5.531, 8.897, 2.378], [1.051, 9.433, 0.035], [5.959, 11.037, 9.342], [2.689, 4.444, 4.436], [4.028, 5.566, 6.761], [7.292, 1.819, 4.087], [7.747, 4.952, 1.285], [9.734, 3.474, 2.737], [4.93, 2.813, 3.418], [4.246, 7.762, 9.596], [0.54, 2.147, 2.857], [0.408, 5.323, 2.834], [5.165, 5.577, 4.066], [0.837, 6.207, 5.604], [6.205, 5.868, 8.386], [11.276, 11.67, 9.931], [0.479, 3.806, 9.732], [5.183, 3.326, 8.35], [5.761, 6.101, 11.422], [10.96, 1.925, 0.411], [5.177, 9.636, 11.304], [3.656, 4.398, 1.66], [2.559, 10.983, 6.479], [9.638, 0.743, 2.801], [5.358, 0.377, 5.418], [9.384, 6.341, 2.783], [3.196, 10.001, 1.815], [0.819, 9.069, 4.795], [0.606, 11.006, 2.571], [2.889, 0.658, 3.608], [0.064, 3.689, 5.297], [10.406, 8.923, 10.143], [11.39, 9.96, 7.582], [0.144, 1.933, 7.581], [0.524, 6.79, 10.99], [7.958, 0.885, 10.647], [4.221, 9.793, 8.057], [2.4, 3.785, 7.831], [5.807, 7.614, 6.001], [6.993, 11.221, 2.259], [1.954, 10.209, 9.362], [6.859, 3.428, 10.687], [8.353, 6.835, 7.421], [8.487, 8.987, 3.336], [10.461, 4.784, 0.346], [1.98, 8.139, 7.283], [3.02, 5.373, 10.391], [3.246, 7.585, 4.824], [4.049, 2.571, 5.931], [3.593, 7.414, 0.684], [9.584, 2.007, 5.821], [0.292, 0.63, 5.136], [7.718, 2.124, 1.341], [8.389, 5.665, 10.26], [5.191, 1.315, 0.084], [8.238, 3.908, 7.996], [1.911, 0.208, 0.123], [7.945, 8.487, 0.92], [6.55, 3.197, 5.987], [2.153, 1.381, 9.394], [6.686, 8.686, 8.689], [10.75, 8.299, 1.358]], "Pb": [[3.53, 2.0, 1.333], [4.381, 0.518, 7.636], [8.634, 3.762, 4.934], [10.059, 3.079, 10.453], [10.686, 10.164, 5.479], [1.218, 4.92, 0.708], [1.414, 6.044, 8.959], [3.891, 10.491, 4.53]]}}, "run_times": ["melt and quench on the learned potential PET-MAD-S 1.6 (with VASP's single points, to correct its pressure), 6 runs (100 atoms): 8,330 to 11,975 s each on 4 vCPUs (AMD EPYC, Intel Xeon).", "r²SCAN+rVV10 relaxation in VASP, 6 runs (100 atoms): 1,233 to 4,257 s each on 16 vCPUs (AMD EPYC, Intel Xeon).", "r²SCAN response to a field in VASP, 4 runs (100 atoms): 1,482 to 4,002 s each on 16 vCPUs (AMD EPYC, Intel Xeon).", "r²SCAN response to a field in VASP (again, by damped steps, as the Born charges had missed their sum rule), 2 runs (100 atoms): 2,643 to 4,810 s each on 16 vCPUs (AMD EPYC, Intel Xeon).", "r²SCAN+rVV10 force constants in VASP, 4 runs (100 atoms): 1,239 to 1,872 s each on 16 vCPUs (AMD EPYC).", "r²SCAN+rVV10 elastic constants in VASP, 6 runs (100 atoms): 1,847 to 4,219 s each on 16 vCPUs (AMD EPYC, Intel Xeon).", "HSE06 levels in VASP, 4 runs (100 atoms): 312 to 460 s each on 16 vCPUs (Intel Xeon).", "r²SCAN optical spectrum in VASP, 4 runs (100 atoms): 951 to 1,465 s each on 16 vCPUs (AMD EPYC, Intel Xeon)."]}